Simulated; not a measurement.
{"formula": "Pb5Zr4TiO15", "space_group": "P1", "property": "Bader charges", "method": {"name": "r²SCAN, with Bader's analysis of the density", "program": "our DFT code", "known_error": "In our tests on over 100 crystals, our DFT code's and VASP's mean charges of an element differed by 0.01 e in the median, and by about 0.3 e at most, in perchlorates, where our DFT code's match a calculation with all the electrons."}, "notes": ["Sites are numbered by element in the order of the structure's list, and are given only where an element's atoms differ by 0.05 e or more.", "A Bader charge is not an oxidation state: in a salt it's usually smaller, and in an alloy it also counts how the atoms share the space.", "Our own script averages the atoms' charges, and gives any maximum of the density on a bond between two like atoms of a non-metal or metalloid to those atoms.", "The values leave out spin–orbit coupling.", "The remaining notes are on the crystal's structure and ground state.", "In a wide-gap oxide of Ti, V, Nb, Ta, Mo or W, the gap in r²SCAN is typically 0 to 15% below the measured edge of absorption, by our tests."], "values": {"mean_charges_e": {"Pb": 1.39, "Zr": 2.65, "Ti": 2.34, "O": -1.33}, "charges_of_unlike_sites_e": {"O1": -1.29, "O2": -1.35, "O3": -1.35, "O4": -1.35, "O5": -1.31, "O6": -1.35, "O7": -1.35, "O8": -1.31, "O9": -1.28, "O10": -1.34, "O11": -1.34, "O12": -1.34, "O13": -1.29, "O14": -1.35, "O15": -1.35, "O16": -1.32, "O17": -1.27, "O18": -1.34, "O19": -1.34, "O20": -1.32, "O21": -1.27, "O22": -1.35, "O23": -1.35, "O24": -1.31, "O25": -1.35, "O26": -1.33, "O27": -1.35, "O28": -1.31, "O29": -1.27, "O30": -1.35}, "mean_basin_volumes_Å3": {"Pb": 20.8, "Zr": 10.1, "Ti": 7.1, "O": 13.5}}, "structure": {"cell": {"a": 5.825, "b": 5.89, "c": 24.029, "alpha": 83.4, "beta": 90.34, "gamma": 59.96}, "sites": [["Pb", "1a", 0, 0, 0], ["Pb", "1a", 0.0568, 0.8181, 0.2904], ["Pb", "1a", 0.1704, 0.603, 0.5921], ["Pb", "1a", 0.2829, 0.4014, 0.898], ["Pb", "1a", 0.3825, 0.2033, 0.1925], ["Pb", "1a", 0.4654, 0.0055, 0.4911], ["Pb", "1a", 0.5763, 0.8034, 0.795], ["Pb", "1a", 0.6695, 0.6128, 0.0954], ["Pb", "1a", 0.7619, 0.404, 0.3856], ["Pb", "1a", 0.8738, 0.2029, 0.6939], ["Zr", "1a", 0.0475, 0.8492, 0.1472], ["Zr", "1a", 0.146, 0.6434, 0.4446], ["Zr", "1a", 0.252, 0.4439, 0.7493], ["Zr", "1a", 0.4387, 0.0493, 0.3431], ["Zr", "1a", 0.5507, 0.8425, 0.6476], ["Zr", "1a", 0.6589, 0.6446, 0.9517], ["Zr", "1a", 0.8461, 0.2439, 0.5459], ["Zr", "1a", 0.9531, 0.0431, 0.8506], ["Ti", "1a", 0.3514, 0.2534, 0.0488], ["Ti", "1a", 0.7457, 0.4535, 0.2441], ["O", "1a", 0.0075, 0.3999, 0.0098], ["O", "1a", 0.0494, 0.4025, 0.5046], ["O", "1a", 0.0565, 0.9001, 0.5018], ["O", "1a", 0.0794, 0.7062, 0.805], ["O", "1a", 0.1003, 0.2053, 0.2906], ["O", "1a", 0.1144, 0.1938, 0.7932], ["O", "1a", 0.1838, 0.0029, 0.6066], ["O", "1a", 0.2332, 0.0059, 0.1021], ["O", "1a", 0.236, 0.4917, 0.1025], ["O", "1a", 0.2819, 0.2985, 0.4009], ["O", "1a", 0.3147, 0.7889, 0.3877], ["O", "1a", 0.3374, 0.7839, 0.8954], ["O", "1a", 0.4074, 0.5973, 0.2025], ["O", "1a", 0.4556, 0.6014, 0.708], ["O", "1a", 0.4641, 0.0968, 0.7056], ["O", "1a", 0.4781, 0.9216, 0.0047], ["O", "1a", 0.5013, 0.4023, 0.0004], ["O", "1a", 0.5312, 0.3875, 0.4886], ["O", "1a", 0.5855, 0.2047, 0.8101], ["O", "1a", 0.6295, 0.2122, 0.2991], ["O", "1a", 0.6346, 0.6964, 0.2961], ["O", "1a", 0.6763, 0.5018, 0.603], ["O", "1a", 0.712, 0.9907, 0.5895], ["O", "1a", 0.707, 1.0014, 0.0952], ["O", "1a", 0.7881, 0.8005, 0.3994], ["O", "1a", 0.8536, 0.7967, 0.9083], ["O", "1a", 0.8512, 0.2954, 0.9095], ["O", "1a", 0.8807, 0.1157, 0.2015], ["O", "1a", 0.9049, 0.5947, 0.1955], ["O", "1a", 0.9396, 0.5856, 0.6906]], "relaxed_in": "r²SCAN", "starting_structure": "a calculated one from the Materials Project"}, "ground_state": {"method": "r²SCAN", "program": "our DFT code", "energy_above_hull_meV_per_atom": 35, "magnetic_order": "none"}, "run_times": {"this_property": ["Our DFT code, r²SCAN single point with Bader charges (50 atoms, 70 k-points): 1.8 min on 16 vCPUs (AMD EPYC)."]}}